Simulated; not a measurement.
{"formula": "Sr2Hg(BO3)2", "space_group": "C2/m", "property": "spin–orbit splittings at the band edges", "method": {"name": "r²SCAN with spin–orbit coupling", "program": "dft", "known_error": "In our tests on 11 semiconductors with no atom heavier than tellurium, r²SCAN's split-off energies were typically 5% under the measured ones (in Carrier and Wei, arXiv:cond-mat/0403409), while its gaps are usually too narrow, and its spin splittings have had only one test against measurement (Sakano et al., arXiv:1205.3005)."}, "notes": ["The bands, and so the gap, were made self-consistent with spin–orbit coupling, with no atom moved.", "The crystal has an inversion, which with time reversal keeps every level twofold, so no band's spins are split.", "Coordinates of k are in the reciprocal axes of the conventional cell.", "The remaining notes are on the crystal's structure and ground state.", "The gap in r²SCAN is typically 20 to 30% too narrow, by our tests."], "structure": {"cell": {"a": 9.571, "b": 5.174, "c": 6.366, "beta": 116.96}, "sites": [["Sr", "4i", 0.2017, 0, 0.6943], ["Hg", "2a", 0, 0, 0], ["B", "4i", 0.4674, 0, 0.254], ["O", "4i", 0.3086, 0, 0.1495], ["O", "8j", 0.0545, 0.2717, 0.3093]], "relaxed_in": "r²SCAN", "starting_structure": "a guess, made by putting other elements into a structure that a learned potential had relaxed, and scaling its cell"}, "values": {"r²SCAN_gap_without_the_coupling_eV": 1.92, "r²SCAN_gap_with_the_coupling_eV": 1.89, "valence_top_at": "zone-boundary point k = (1, 0, 0)", "conduction_bottom_at": "Γ", "valence_spin_splitting_meV": 0, "valence_spin_splitting_coefficient_α_eV_Å": 0, "conduction_spin_splitting_meV": 0, "conduction_spin_splitting_coefficient_α_eV_Å": 0}, "ground_state": {"method": "r²SCAN", "program": "dft", "energy_above_hull_meV_per_atom": 46, "magnetic_order": "none"}, "notes_on_the_results": {"notes": ["Without the coupling, neither edge is a threefold level that lies clear of the other bands, so no split-off energy is given."]}, "run_times": {"this_property": ["r²SCAN+SOC single point with band energies (11 atoms, 60 k-points, with a search for the band edges over many further k-points): 13 s on 16 vCPUs (Intel Xeon)."]}}